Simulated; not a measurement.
{"formula": "SiC", "space_group": "P6_3mc", "property": "point defect", "of": {"defect": "N on C's site", "site": ["C", "2b", "1/3", "2/3", 0.4381]}, "method": {"name": "HSE06 supercell at one k-point, with the atoms relaxed from where r²SCAN left them after a search in PBEsol, and corrected for its size, with r²SCAN's changes of energy in a larger supercell of 184 atoms", "program": "VASP 6.6.1, with our DFT code for the band gap and the permittivities, and pydefect 0.10.1 for the correction", "known_error": "Twenty donors' levels were 0.13 eV from measured ones on average, but the eight deeper than 0.1 eV were 0.3 off and the worst 1.2; those tests had no larger supercell and no relaxation in the hybrid."}, "notes": ["A DX centre isn't ruled out, since the search has missed that deep state of charge −1 in other such donors. Only the nearest neighbours are listed, so longer bonds may be left out. An element's sites are numbered in the order in which the structure lists them.", "The remaining notes are on the crystal's structure and ground state.", "A crystal with this formula and space group has been made, but this one began from another, predicted structure, and needn't have the same arrangement of atoms.", "The gap in r²SCAN is typically 20 to 30% too narrow, by our tests."], "caution": "Some of these results are doubtful; see the notes after them.", "structure": {"cell": {"a": 3.078, "c": 10.076}, "sites": [["Si", "2a", 0, 0, 0], ["Si", "2b", "1/3", "2/3", 0.2501], ["C", "2a", 0, 0, 0.1874], ["C", "2b", "1/3", "2/3", 0.4381]], "relaxed_in": "r²SCAN", "starting_structure": "a calculated one from the Alexandria database"}, "values": {"host_band_gap_eV": 3.14, "stable_charges": [1, 0], "further_charges_may_be_stable": true, "transition_levels": [{"charges": "+1/0", "above_valence_band_eV": 3.09, "below_conduction_band_eV": 0.05, "kind": "shallow donor"}]}, "measured": ["Measured on SiC (4H, P63mc): defect level below the conduction band 50 meV (for N, donor, hexagonal site).", "Measured on SiC (4H, P63mc): defect level below the conduction band 0.05 eV (for N, donor).", "Measured on SiC (4H, P63mc): defect level below the conduction band 70 meV (for N, donor, approximate).", "Measured on SiC (4H, P63mc): defect level below the conduction band 66 meV (for N, donor, hexagonal site, photoluminescence).", "Measured on SiC (4H, P63mc): defect level below the conduction band 126 meV (for N, 298 K, donor, cubic site).", "Measured on SiC (4H, P63mc): defect level below the conduction band 0.054 eV (for N, donor, hexagonal site)."], "ground_state": {"method": "r²SCAN", "program": "our DFT code", "energy_above_hull_meV_per_atom": 0, "magnetic_order": "none"}, "notes_on_the_results": {"notes": ["Charges from +1 to −1 were calculated, in a supercell of 96 atoms whose images lie 10.1 Å apart. There, at one mean-value k-point, away from Γ, VASP relaxed 19 defect structures with PBEsol, and then, with r²SCAN, the best at each charge that the defect held. A relaxation stops, often at its first step in the second functional, once it is predicted to gain under 4 meV more in the first or 8 meV in the second, and that gain is counted. One that runs out of steps may have up to 50 meV left. The size correction (after Kumagai and Oba) uses a static permittivity of 9.8 to 10.4 by axis. Each of two sites of C had its own search through the charges. The numbers here are for the site C2, on which the defect costs least in r²SCAN, to within 0.05 eV, at a charge of +1.", "VASP then relaxed the perfect cell and three of the defect's structures in HSE06, on the same lattice. The perfect cell's atoms hardly moved. The valence-band top is the perfect cell's highest level, moved by r²SCAN's step from its k-point to the true top, and the gap of 3.1 eV is HSE06's by our DFT code.", "With r²SCAN, VASP also relaxed the states that are stable or nearly so in a larger supercell, of 184 atoms whose images lie 13.0 Å apart, and corrected them likewise. That changed their energies by −0.02 eV at +1. HSE06 wasn't run in that cell, and its energies at those charges are given the same changes.", "As the Fermi level rises through the gap, the defect's charge goes from +1 to 0. (+1/0) is shallow: no deeper state of its electron was found, and a hydrogen-like model with a calculated band mass of 0.35 free-electron masses binds it by roughly 0.049 eV. No negative state was found to be stable in the gap (though the crossing (+1/−1) lies only 0.22 eV inside the conduction band).", "Counting from the valence-band top, the study from r²SCAN's energies, in the same gap, has (+1/0) shallow, about 0.049 eV from the conduction-band bottom by a hydrogen-like model.", "At a charge of +1, it has 4 Si at 1.91 Å, where C had 4 Si at 1.89 Å.", "At a charge of −1 it can rearrange, but the best such structure that was found misses being stable by 0.49 eV where it comes nearest: it has 3 Si at 1.80 Å, where C had 4 Si at 1.89 Å.", "In HSE06 some of the charge is in a band at a charge of 0, so that state is left out.", "The defect's own relaxation in HSE06 gained 0.00 eV at +1 and 0.02 eV at −1.", "The levels on the other site are only for information, and are from r²SCAN's energies in the first supercell, counted from HSE06's valence-band top. On C1 it costs 0.06 eV more in mid-gap, and has (+1/0) shallow, about 0.049 eV from the conduction-band bottom by a hydrogen-like model.", "These further numbers aren't settled. A state at a charge of 0 isn't counted, since some of the charge is in a band. If it is counted, then by HSE06's own states, at +1, 0 and −1, (+1/0) lies 0.01 eV below the conduction-band bottom. The energy of so spread an electron depends on the cell. At its one k-point, the perfect crystal's lowest empty level lies 0.43 eV above the conduction-band bottom, and the electron gains up to 0.13 eV by exchange with itself.", "A shallow level's depth isn't the hybrid's own, since the model takes its mass and permittivity from the study in r²SCAN. HSE06 often makes so wide a gap too narrow, by a few tenths of an eV or, in the widest, by over 2 eV, so levels may lie further from one edge or both than is given, and one just inside the true gap may be missed.", "The remaining notes are on the crystal's structure and ground state.", "Another structure of this formula is level with the crystal within the error of its estimate. The estimate rests on a stored DFT result in VASP's r²SCAN, shifted by a fit to the scale of our DFT code's r²SCAN. Only the shift depends on a structure that a learned potential relaxed."]}, "run_times": {"this_property": ["Our DFT code, r²SCAN single point (8 atoms, 192 k-points): 10 s on 4 vCPUs (Intel Xeon).", "Our DFT code, HSE06 single point with band energies (8 atoms, 192 k-points, bands at 2 k-points): 10 s on 16 vCPUs (Intel Xeon).", "Our DFT code, r²SCAN single point with band energies (8 atoms, 300 k-points, bands at 4 k-points): 7 s on 4 vCPUs (Intel Xeon).", "Our DFT code, r²SCAN DFPT Γ-point phonons, permittivity and Born charges with their ground state (8 atoms, 192 k-points, 192-point k-mesh for the density and further k-points of its own for the field's response): 13 s on 16 vCPUs (Intel Xeon).", "pydefect, finite-size charge corrections, 20 runs: 2 to 4 s each on 4 vCPUs, summing to 49 s.", "Its runs, timed or not, include those on the perfect crystal, and the semilocal search for the defect's structures."]}}